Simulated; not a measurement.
{"formula": "InPSe2S2", "space_group": "C2", "property": "large polarons", "method": {"name": "r²SCAN+rVV10, by Fröhlich's model and Feynman's solution of it, from the band masses, the Born charges and the vibrations at Γ, with the response to a field in r²SCAN", "program": "dft", "known_error": "In our tests on six simple semiconductors and halides, the electrons' coupling lay within 20% of the value that follows from measurements in five (listed by Devreese, arXiv:cond-mat/0004497) and was half of it in CuCl (whose measured phonon we took from memory), and holes, edges of d or f bands and compounds of Pb, Bi or Po weren't tested."}, "notes": ["Spin–orbit coupling is left out. Where an edge is made of the levels of In or Se, other than s levels, it can change that carrier's mass severalfold, and the other values change with the mass.", "Masses are in electron masses, at the polar phonons' energy from each band edge, and α is the Fröhlich coupling. The model leaves out short-range forces, which can trap a carrier whatever its α.", "Here k is in the reciprocal vectors of the cell that is given.", "The remaining notes are on the crystal's structure and ground state.", "The gap in r²SCAN+rVV10 is typically 20 to 30% too narrow, by our tests."], "values": {"electron_frohlich_coupling": 1.43, "electron_polaron_binding_meV": 35, "electron_polaron_mass_m_e": 1.1, "hole_frohlich_coupling": 1.28, "hole_polaron_binding_meV": 31, "hole_polaron_mass_m_e": 0.88, "mean_longitudinal_polar_phonon_meV": 24}, "structure": {"cell": {"a": 8.134, "b": 9.265, "c": 5.73, "beta": 133.88}, "sites": [["In", "2a", 0, 0, 0], ["P", "2b", 0, 0.2454, 0.5], ["Se", "4c", 0.1996, 0.3735, 0.4427], ["S", "4c", 0.2303, 0.1308, 0.9217]], "relaxed_in": "r²SCAN+rVV10", "starting_structure": "a calculated one from the Open Quantum Materials Database"}, "ground_state": {"method": "r²SCAN+rVV10", "program": "dft", "energy_above_hull_meV_per_atom": 26, "magnetic_order": "none"}, "notes_on_the_results": {"notes": ["ε∞ is 5.95 and ε₀ is 9.30, and 1/ε∞ − 1/ε₀, as a mean over directions, is 0.0601. The longitudinal polar modes that screen most lie between 11 and 62 meV. One mean stands for them only roughly.", "Electrons, at the zone-boundary point k = (0, 1, 0): the conductivity mass is 0.87, and α uses ⟨√m⟩² = 0.88. Summed over the polar modes, α is 1.43, and with a mean phonon of 24 meV the length √(ħ/2mω) is 13.4 Å. The polaron is bound by 34.8 meV, and its mass is 1.1.", "Holes, at the zone-boundary point k = (0, 0, 0.5): the conductivity mass is 0.70, and α uses ⟨√m⟩² = 0.71. Summed over the polar modes, α is 1.28, and with a mean phonon of 24 meV the length √(ħ/2mω) is 15.0 Å. The polaron is bound by 31.1 meV, and its mass is 0.88."]}, "run_times": {"this_property": ["r²SCAN+rVV10 finite-difference Γ-point phonons with their ground state (6 atoms, 5×5×5 k-mesh): 34 s on 16 vCPUs (AMD EPYC).", "r²SCAN DFPT permittivity and Born charges with their ground state (6 atoms, 5×5×5 k-mesh, further k-points of its own for the field's response): 9 s on 16 vCPUs (AMD EPYC).", "r²SCAN+rVV10 single point with band energies, 3 runs (6 atoms, 60 k-points): from 4 s (bands at 5 k-points) to 12 s (bands at 105 k-points) on 4 vCPUs (AMD EPYC), summing to 27 s.", "Together these used 13 vCPU-minutes."]}}